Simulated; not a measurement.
{"material": "amorphous P₁₀As₈Se₆₆Te₁₆", "family": "selector and phase-change alloys", "design": {"base": "Se", "second": "As", "second_percent": 8, "third": "P", "third_percent": 10, "fourth": "Te", "fourth_percent": 16}, "nominal_atomic_percent": {"As": 8.0, "P": 10.0, "Se": 66.0, "Te": 16.0}, "method": "One cell of this glass, which learned potentials quenched from the melt and DFT then relaxed. One cell's values scatter about the glass's. The melts were cooled under a load, which was chosen to bring six trial glasses near their measured densities. So fast a quench leaves more disorder than a real glass has, and the composition may really crystallise or unmix. VASP then calculated the cells in r²SCAN+rVV10 at one k-point, without spin. A cell counts as relaxed if no force is over 0.15 eV/Å. A learned potential proposes how the ions follow a strain or a field, and directions in which it slides are pinned. That can leave one cell's modulus a fifth too high. The moduli are Voigt's averages, an upper bound. Neighbours are counted within 0.4 Å of the sum of their covalent radii but not across four-membered rings, and their means are over the atoms. The mean bond length averages each kind of bond's median. The formation energy is from the elements' crystals and molecules, whose runs had their own cutoff and k-meshes, with no correction. The electrons' responses are plain r²SCAN's. The spectrum is of independent electrons on a finer mesh, with the empty bands raised by HSE06's shift. Tauc's line is fitted where α is 100,000 to 400,000 per cm. The index is at 1550 nm, from that spectrum alone. The index leaves out the defects' absorption, below the Tauc gap or under 0.25 eV in r²SCAN. A nearly gapless cell's index can be a fifth from the others'.", "check_against_measurements": {"summary": "Against measurements on chalcogenide films and glasses, this method's mean error, and its root-mean-square error in a change, were: density 3% low and 4% (32 cases, and 1 with no value); Young's modulus 14% low and 20% (32 cases); index 7% high and 11% (18 cases); dielectric constant κ 4% high and 24% (8 cases, and 2 with no value); Tauc gap 22% low and 29% (27 cases). Over amorphous materials of all sorts, they were 1% high and 2% for 50 bond lengths, and 1% high and 13% for 53 coordination numbers. Between like materials the Tauc gap did no better than predicting no change. There were too few cases to judge dielectric constant κ. No formation energy or thermal conductivity was compared.", "properties": {"density": {"bar": "met", "least_change_taken_as_resolved": "10%"}, "Young's modulus": {"bar": "missed, with an error in a change of 20%, against a bar of 13% and 44% for predicting no change", "least_change_taken_as_resolved": "22%"}, "refractive index": {"bar": "missed, with an error in a change of 11%, against a bar of 3.5% and 22% for predicting no change", "least_change_taken_as_resolved": "13%"}, "mean bond length": {"bar": "missed, with an error in a change of 2.7% among films, against a bar of 2% and 22% for predicting no change", "least_change_taken_as_resolved": "4%"}, "mean coordination number": {"bar": "missed, with an error in a change of 13% (15% among films), against a bar of 10% and 69% for predicting no change", "least_change_taken_as_resolved": "17%"}}, "failed": {"Tauc gap, between like materials": "an error in a change of 29%, against a bar of 9% and 24% for predicting no change"}}, "atoms_in_the_cell": {"As": 8, "P": 10, "Se": 66, "Te": 16}, "density_g_per_cm3": 4.372, "youngs_modulus_gpa": 13.293, "mean_coordination": 2.26, "mean_bond_length_angstrom": 2.423, "formation_energy_ev_per_atom": 0.053, "static_dielectric_constant": 14.649, "refractive_index": 2.989, "tauc_gap_ev": 1.16, "bulk_modulus_gpa": 11.25, "shear_modulus_gpa": 5.101, "electronic_dielectric_constant": 8.479, "hse06_gap_between_levels_at_gamma_ev": 1.367, "failures": [], "structure_from_the_learned_potential": {"cubic_cell_side_angstrom": 14.414, "positions_angstrom": {"As": [[4.785, 5.354, 1.083], [13.191, 4.649, 4.896], [12.734, 8.52, 6.355], [1.036, 13.952, 12.131], [4.898, 9.033, 9.862], [7.933, 2.818, 13.283], [10.936, 7.583, 14.16], [8.404, 12.208, 6.396]], "P": [[4.203, 8.891, 1.596], [6.044, 12.544, 8.707], [9.17, 11.097, 13.429], [7.756, 0.188, 10.819], [1.734, 12.651, 3.032], [2.917, 10.215, 12.358], [10.445, 12.211, 10.795], [11.509, 7.695, 9.356], [14.232, 11.38, 5.289], [8.104, 7.648, 9.693]], "Se": [[9.785, 1.24, 13.652], [2.856, 14.264, 4.169], [7.23, 5.042, 7.411], [4.8, 7.218, 8.194], [10.073, 0.055, 10.649], [7.747, 10.997, 8.377], [7.12, 0.164, 8.629], [8.113, 12.324, 0.567], [8.92, 3.359, 6.913], [1.813, 3.573, 5.692], [2.697, 1.68, 7.963], [5.074, 4.715, 13.199], [10.996, 5.693, 4.561], [7.612, 2.462, 10.916], [1.324, 4.516, 9.48], [7.71, 7.18, 3.71], [8.568, 10.388, 4.823], [6.635, 8.205, 11.343], [12.818, 3.588, 14.095], [3.699, 10.539, 0.107], [9.176, 4.869, 12.632], [3.955, 11.732, 11.318], [8.867, 9.039, 14.233], [9.798, 2.068, 1.502], [14.216, 13.947, 14.26], [2.956, 14.089, 9.273], [0.671, 1.808, 11.435], [10.613, 12.693, 7.223], [9.998, 7.961, 11.007], [1.231, 1.276, 0.702], [9.945, 11.574, 1.988], [1.882, 10.826, 4.47], [9.674, 3.758, 4.712], [4.914, 10.181, 3.129], [13.934, 12.97, 3.609], [5.169, 2.338, 5.119], [11.235, 9.522, 8.094], [2.437, 7.606, 2.273], [12.327, 10.302, 4.763], [0.362, 9.537, 7.016], [3.59, 4.503, 10.083], [10.307, 13.362, 3.43], [13.429, 7.733, 10.49], [11.252, 5.917, 8.198], [4.498, 3.074, 8.349], [8.341, 11.345, 11.33], [0.972, 7.817, 0.47], [6.396, 13.67, 3.069], [0.636, 10.391, 12.637], [5.769, 7.544, 0.655], [14.392, 0.487, 6.766], [3.375, 3.087, 13.555], [14.127, 12.6, 7.299], [6.628, 4.131, 2.045], [5.261, 12.769, 6.596], [12.496, 1.497, 7.732], [4.142, 1.163, 12.47], [7.818, 5.389, 9.716], [13.618, 13.31, 10.695], [13.304, 3.714, 2.703], [5.156, 8.557, 6.292], [11.463, 0.757, 2.396], [11.247, 11.816, 12.968], [9.453, 5.834, 0.393], [3.152, 8.207, 11.343], [14.353, 6.71, 4.333]], "Te": [[2.817, 12.409, 7.369], [7.756, 8.186, 5.949], [14.197, 10.829, 10.298], [12.031, 3.932, 10.279], [6.057, 0.246, 13.876], [7.336, 1.112, 4.653], [0.985, 2.082, 3.112], [10.631, 0.665, 6.215], [13.063, 5.59, 12.36], [0.855, 6.7, 8.278], [4.4, 0.284, 1.914], [5.983, 4.771, 4.433], [12.619, 1.863, 12.278], [11.803, 7.943, 2.217], [13.743, 9.618, 1.261], [2.082, 6.022, 5.711]]}}, "structure_relaxed_by_dft": {"cubic_cell_side_angstrom": 14.581, "positions_angstrom": {"As": [[5.082, 5.26, 1.115], [13.56, 4.721, 5.009], [12.67, 8.623, 6.479], [1.088, 14.331, 12.297], [4.842, 9.083, 9.966], [8.163, 2.824, 13.512], [10.854, 7.789, 14.06], [8.564, 12.341, 6.643]], "P": [[4.138, 8.737, 1.533], [6.146, 12.878, 8.928], [9.283, 11.438, 13.829], [7.951, 0.224, 11.01], [1.718, 12.397, 2.84], [2.9, 10.235, 12.451], [10.58, 12.405, 11.175], [11.417, 7.982, 9.544], [14.302, 11.328, 5.108], [7.989, 7.739, 9.776]], "Se": [[10.082, 1.331, 13.902], [2.729, 14.05, 3.996], [7.311, 5.133, 7.476], [4.805, 7.236, 8.32], [10.257, 0.091, 10.911], [7.727, 11.215, 8.617], [7.329, 0.259, 8.808], [8.13, 12.629, 0.795], [9.131, 3.553, 7.168], [2.262, 4.23, 5.482], [2.609, 1.661, 7.801], [5.278, 4.811, 13.322], [11.304, 5.651, 4.704], [7.791, 2.484, 11.143], [1.246, 4.581, 9.296], [8.084, 7.18, 3.982], [8.673, 10.488, 5.096], [6.59, 8.294, 11.465], [13.078, 3.798, 14.206], [3.704, 10.42, 0.045], [9.254, 4.922, 12.667], [3.922, 11.797, 11.477], [8.978, 9.441, 0.131], [10.174, 2.21, 1.559], [14.547, 14.436, 14.456], [2.63, 14.247, 9.142], [0.845, 2.031, 11.583], [10.769, 12.803, 7.466], [9.8, 8.268, 11.079], [1.509, 1.496, 0.798], [9.95, 11.865, 2.237], [1.735, 10.586, 4.361], [9.968, 3.736, 4.989], [4.597, 9.997, 3.194], [14.059, 12.754, 3.31], [5.327, 2.254, 5.108], [11.179, 9.736, 8.177], [2.417, 7.258, 1.873], [12.346, 10.305, 4.725], [0.147, 9.656, 7.126], [3.437, 4.364, 10.103], [10.35, 13.683, 3.646], [13.216, 8.172, 10.796], [11.255, 6.196, 8.369], [4.423, 2.972, 8.402], [8.45, 11.637, 11.756], [0.969, 7.843, 0.134], [6.388, 13.57, 3.276], [0.608, 10.403, 12.665], [5.949, 7.559, 0.894], [14.527, 0.323, 6.292], [3.635, 3.134, 13.625], [14.374, 12.616, 6.991], [6.987, 4.133, 2.069], [5.382, 13.175, 6.818], [12.897, 1.287, 7.684], [4.358, 1.139, 12.639], [7.834, 5.46, 9.807], [13.654, 13.501, 11.183], [13.583, 3.739, 2.851], [5.317, 8.504, 6.425], [11.659, 0.732, 2.521], [11.37, 12.102, 13.378], [9.241, 6.117, 0.135], [3.108, 8.232, 11.431], [14.348, 6.956, 4.441]], "Te": [[3.032, 12.423, 7.425], [7.991, 8.213, 6.175], [14.572, 11.275, 10.359], [12.175, 4.222, 10.377], [6.305, 0.243, 14.042], [7.467, 0.994, 4.565], [0.806, 1.776, 3.172], [10.678, 0.698, 6.641], [13.047, 5.933, 12.463], [0.869, 6.925, 8.409], [4.521, 14.544, 1.875], [6.198, 4.64, 4.437], [12.921, 2.178, 12.342], [12.007, 7.524, 1.807], [13.875, 9.425, 1.248], [2.018, 6.606, 5.782]]}}, "run_times": ["melt and quench on a learned NEP in LAMMPS, and an anneal on PET-MAD-S 1.6, 6 runs (100 atoms): 688 to 1,345 s each on 4 vCPUs (AMD EPYC, Intel Xeon).", "r²SCAN+rVV10 relaxation in VASP, 6 runs (100 atoms): 894 to 1,771 s each on 16 vCPUs (AMD EPYC).", "r²SCAN response to a field in VASP, 4 runs (100 atoms): 1,353 to 6,742 s each on 16 vCPUs (AMD EPYC, Intel Xeon).", "r²SCAN+rVV10 force constants in VASP, 3 runs (100 atoms): 607 to 935 s each on 16 vCPUs (AMD EPYC).", "r²SCAN+rVV10 elastic constants in VASP, 6 runs (100 atoms): 871 to 1,468 s each on 16 vCPUs (AMD EPYC, Intel Xeon).", "HSE06 levels in VASP, 4 runs (100 atoms): 235 to 352 s each on 16 vCPUs (AMD EPYC).", "r²SCAN optical spectrum in VASP, 4 runs (100 atoms): 544 to 699 s each on 16 vCPUs (AMD EPYC, Intel Xeon)."]}